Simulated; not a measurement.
{"material": "amorphous In₁₄As₅Se₇₂Te₉", "nominal_atomic_percent": {"As": 5.0, "In": 14.0, "Se": 72.0, "Te": 9.0}, "how_its_cells_were_made": "A learned potential (a NEP) cooled 6 melts of about 100 atoms (starting temperature 1200 K) at 0.7 to 2.1 K/ps, under 0.3 GPa, and another, PET-MAD, annealed them. VASP, in r²SCAN+rVV10 without spin, then relaxed each glass's atoms and volume at 0 K. The melts were cooled under a load, which was chosen to bring six trial glasses near their measured densities. So fast a quench leaves more disorder than a real glass has, and the composition may really crystallise or unmix.", "cells": 6, "density": {"method": "The volume that VASP's r²SCAN+rVV10 gave after the learned potential's quench.", "known_error": "It was about 4% under the measured density in 32 chalcogenide glasses and films.", "g_per_cm3": 4.95}, "thermal_conductivity": {"method": "Calculated by the harmonic theory of Allen and Feldman, in r²SCAN+rVV10 without spin, by our plane-wave PAW DFT code. That relaxed each cell's atoms again at its volume, to 0.003 eV/Å, and found its force constants by perturbation theory, at 300 eV and Γ. They were interpolated to 4×4×4 wavevectors, with the long-ranged forces of the Born charges. Those forces are left out in cells 1, 2, 3 and 5, where the filled and empty levels at that k-point, which may be a defect's, lie within 0.5 eV, and the levels there are smeared by 0.05 eV. A mode's diffusivity sums its couplings to the others by the heat flux, and we gave that sum's delta function a Gaussian's standard deviation of 0.33 to 0.36 meV, which is four spacings of the lower half of the modes. The modes have Bose–Einstein statistics, and the structure is frozen at every temperature. Anharmonicity, the long free paths of sound waves, any electrons' heat and a film's interfaces are left out.", "known_error": "It usually reads low, and it failed its check on changes. For about 35 chalcogenide glasses and films at room temperature, it gave a median of about 0.75 of the measured value, and 0.6 to 1.15 for eight in ten. Most bulk selenides read about 0.7, as did Ge₂Sb₂Te₅, the best-measured film, while one laboratory's films and two Te-rich glasses mostly read high. It followed the changes among bulk Ge–Ga–Se glasses, but among like tellurides it did worse than assuming none. Other temperatures are unchecked, and many such glasses soften or crystallise below 600 K.", "numerical_tests": "In tests on about ten chalcogenide cells, another k-point moved the value at 300 K by up to 4%, and the recommended 500 eV by about 1% at most. Leaving out the Born charges' forces lowered it by 2 to 6%. VASP's force constants, with our own sum, gave 7% more in one cell. Twice the atoms moved GeSe₂'s by −1 ± 3%.", "cautions": ["Some of these results are doubtful; see the notes after them."], "at_300_k_w_per_m_k": 0.156, "its_standard_error_over_the_cells": 0.003, "by_cell_at_300_k_w_per_m_k": {"1": 0.148, "2": 0.155, "3": 0.152, "4": 0.15, "5": 0.163, "6": 0.165}, "thermal_diffusivity_at_300_k_mm2_per_s": 0.116, "by_temperature_w_per_m_k": {"100 K": 0.143, "150 K": 0.15, "200 K": 0.153, "250 K": 0.155, "300 K": 0.156, "400 K": 0.156, "500 K": 0.157, "600 K": 0.157}, "notes_on_the_results": {"cautions": ["In cells 2 and 3, some interpolated modes away from Γ are imaginary, and are left out."]}}, "minimum_thermal_conductivity": {"method": "Cahill and Pohl's formula, for comparison, with the speeds of sound from Voigt's averages of VASP's r²SCAN+rVV10 elastic constants. For those a learned potential proposed how the ions follow a strain.", "known_error": "It reads high. For about 35 chalcogenides, the value at 300 K was a median 1.3 times the measured one, and 1.1 to 2.1 for eight in ten. Such cells' Young's moduli average about 14% under the measured ones, so the speeds are probably a little low.", "longitudinal_and_transverse_speeds_km_per_s": [2.36, 1.28], "at_300_k_w_per_m_k": 0.28, "at_high_temperature_w_per_m_k": 0.29}, "thermodynamics": {"method": "Our harmonic sums over the same r²SCAN+rVV10 modes of our DFT code, at constant volume.", "known_error": "They weren't checked against measurements. They leave out anharmonicity, expansion, the glass transition and the configurational entropy.", "heat_capacity_j_per_g_k": {"100 K": 0.212, "150 K": 0.245, "200 K": 0.26, "250 K": 0.268, "300 K": 0.272, "400 K": 0.277, "500 K": 0.279, "600 K": 0.28}, "vibrational_entropy_at_300_k_j_per_k_and_mole_of_atoms": 44.1, "zero_point_energy_mev_per_atom": 23.1}, "vibrations": {"method": "Our sums over the same harmonic r²SCAN+rVV10 modes and Allen–Feldman diffusivities of our DFT code, with the cells pooled. A participation ratio is 1 where all atoms share a mode's energy equally.", "known_error": "They weren't checked against measurements. In four cells of various glasses, VASP's wavenumbers agreed within about 5 cm⁻¹ (root mean square). So small a cell describes the lowest band poorly, and overstates a localised mode's participation ratio.", "columns": ["per cent of the modes", "their mean diffusivity in mm²/s", "per cent of the conductivity at 300 K", "their mean participation ratio at Γ", "per cent of the infrared intensity at Γ, by the Born charges of cells 4 and 6"], "by_wavenumber_per_cm": {"0 to 20": [2.6, 0.466, 10.9, 0.35, 0.4], "20 to 40": [9.6, 0.27, 23.4, 0.46, 1.9], "40 to 60": [12.6, 0.203, 23.0, 0.48, 4.1], "60 to 80": [12.1, 0.151, 16.2, 0.47, 5.6], "80 to 100": [10.6, 0.113, 10.6, 0.41, 7.1], "100 to 120": [8.1, 0.073, 5.2, 0.31, 6.7], "120 to 140": [5.7, 0.046, 2.3, 0.21, 8.1], "140 to 160": [5.2, 0.039, 1.7, 0.15, 13.6], "160 to 180": [6.2, 0.037, 2.0, 0.17, 14.9], "180 to 200": [5.9, 0.034, 1.7, 0.16, 13.9], "200 to 220": [6.0, 0.025, 1.3, 0.12, 10.4], "220 to 240": [5.8, 0.023, 1.1, 0.12, 7.5], "240 to 260": [5.4, 0.011, 0.5, 0.07, 3.8], "260 to 280": [3.7, 0.006, 0.2, 0.05, 1.5], "280 to 300": [0.4, 0.001, 0.0, 0.03, 0.5]}}, "notes_on_the_results": {"remarks": ["1 of the 6 melts showed Bragg peaks at first, and ended amorphous only when cooled again, faster."]}, "run_times": ["r²SCAN+rVV10 relaxation, perturbation theory and Allen–Feldman sums in our DFT code, 4 runs (97 to 103 atoms): 904 to 1,223 s each on 16 vCPUs (AMD EPYC).", "r²SCAN+rVV10 relaxation, perturbation theory with a field and Allen–Feldman sums in our DFT code, 2 runs (103 atoms): 1,333 to 1,359 s each on 16 vCPUs (AMD EPYC)."]}